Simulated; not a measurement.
{"formula": "K2TlRuCl6", "space_group": "P-1", "property": "magnetic ground state among collinear orders", "method": {"name": "r²SCAN+rVV10", "program": "dft", "known_error": "On insulators without a U in our tests, it told rightly whether a magnet has a net moment or is an antiferromagnet in 124 of 135, missed measured ordered moments by 0.4 μB on average, and gave an order to 9 of 22 that really have none. Its competing phases and elements may have used any of our builds. Put on one zero, their energies agreed within 0.13 meV per atom in nine of ten, but about one magnetic run in fifty ended in another state."}, "notes": ["The moments are spins alone, and a site's is that within a sphere whose radius is about 0.4 of its atom's shortest bond. That holds only a third to three quarters of a 4d or 5d ion's spin.", "The values with spin–orbit coupling rest on a further run, with no atom moved and the spins started along c. All the others leave it out.", "Without a U, the gap in r²SCAN+rVV10 of a compound with moments on an open d shell can be several times too narrow.", "The magnetic orders were compared without spin–orbit coupling, which is strong on Ru, and can change which is lowest."], "caution": "Some of these results are doubtful; see the notes after them.", "values": {"magnetic_order": "antiferromagnetic", "kind_of_order_is_decided_in_this_method": true, "net_moment_μB_per_formula_unit": 0.0, "site_moments_μB": {"Ru": [0.71, -0.71]}, "with_spin_orbit": {"sizes_of_spin_moments_μB": {"Ru": 0.7}}, "without_it_on_the_same_k_points": {"sizes_of_spin_moments_μB": {"Ru": 0.71}}, "list_of_orders_from_another_structure_or_filling": [{"order": "the ground state's order (spins opposed in 2/3 of the Ru–Ru pairs at 7.06 Å)", "energy_meV_per_magnetic_atom": -114}, {"order": "spins opposed in 1/3 of the Ru–Ru pairs at 7.06 Å", "energy_meV_per_magnetic_atom": -113}, {"order": "parallel spins", "energy_meV_per_magnetic_atom": 0}, {"order": "spins opposed in all of the Ru–Ru pairs at 7.06 Å", "energy_meV_per_magnetic_atom": 25}]}, "structure": {"cell": {"a": 6.794, "b": 7.039, "c": 7.55, "alpha": 63.88, "beta": 63.53, "gamma": 64.48}, "sites": [["K", "2i", 0.2664, 0.2269, 0.2732], ["Tl", "1a", 0, 0, 0], ["Ru", "1h", 0.5, 0.5, 0.5], ["Cl", "2i", 0.1774, 0.372, 0.6518], ["Cl", "2i", 0.2758, 0.7941, 0.6526], ["Cl", "2i", 0.3922, 0.7276, 0.1947]], "relaxed_in": "r²SCAN+rVV10", "starting_structure": "a calculated one from the Alexandria database"}, "ground_state": {"method": "r²SCAN+rVV10", "program": "dft", "energy_above_hull_meV_per_atom": 47}, "notes_on_the_results": {"notes": ["By their coarse meshes of k-points, the list's energies can be several meV off.", "The crystal's relaxation began in space group R-3 with 10 atoms in the primitive cell, and didn't keep that symmetry.", "Spins are opposed in all of the Ru–Ru pairs at 6.79 Å and in all at 7.04 Å. The spins form alternating (110) layers, 5.0 Å apart. With its spins parallel, the net moment is 1.00 μB per formula unit, which counts the spin outside the spheres too.", "This is the lowest state found from seven collinear starts. The list's distances and energies, per Ru, are from rougher runs with fewer k-points, on the structure to which parallel spins first relaxed. With the two compared states relaxed and with the full k-points, this state lies 4.7 meV per Ru below parallel spins. The list leaves out the state without moments, which lies at +170. In the list, the states at 0 and +25 are metals.", "Parallel spins gain 124 meV per Ru on leaving the crystal's symmetry, under which the electrons share a degenerate level's orbitals equally. That comes from filling some of those orbitals rather than others, together with the distortion, and mostly from the filling if the atoms hardly move. The comparison of the orders allows for it.", "The list is from before parallel spins gained 124 meV per Ru, so its differences hold much of that gain, and aren't couplings of the spins."]}}